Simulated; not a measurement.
{"material": "amorphous Y₀.₈Al₀.₂O₁.₅ on SiGe", "family": "amorphous insulators on silicon, germanium and other cubic channels", "design": {"channel": "SiGe", "host": "Y", "guest": "Al", "share": 0.2, "nitrogen": 0}, "what": "one cell of amorphous Y₀.₈Al₀.₂O₁.₅", "formula": "Al8Y32O60", "method": "Quenched from the melt with the learned potential PET-MAD, which also gave the vibrations, and relaxed with its cell in r²SCAN (our DFT code). The gap with vibrations is from one snapshot, so its difference from the gap at rest is noisy. A gap is at Γ. It passes over one filled level for every 20 anions, and up to as many empty ones that are spread over fewer than ten atoms. The optical permittivity is from r²SCAN in VASP.", "check_against_measurements": {"summary": "This method failed its check, against internal photoemission from one group on 12 channels and photoemission from seven groups on silicon. Between channels, a change in the insulator's conduction edge over the channel's valence edge was 0.68 eV off (root mean square), where 0.5 was allowed and predicting no change gives 0.70. A change of insulator was 0.69 eV off for electrons, against 0.64, and 0.87 for holes, against 0.92. Without silica, both were about twice as far off as predicting no change. Against internal photoemission, the conduction edges of insulators other than silica lay 0.5 eV too low on silicon, on average, and 0.5 eV too high on germanium. Barriers for holes were 0.7 eV too high on average, and Al₂O₃'s and HfO₂'s on silicon 0.9 to 2.3 eV too high. Nine of the alloy channels weren't compared, SiGe among them. The channel's gap, which the barrier for electrons subtracts, is unchecked, as are the density, the permittivity and the bonds.", "properties": {}}, "caveats": ["By our own rule, a cell is partly crystallised if its cations' strongest Bragg peak is over half a perfect crystal's. Glassy ones have 0.15 to 0.4 of it, and some lie between.", "The hybrid's gaps of these glasses can miss those of real films by about 2 eV either way. Silica's is 9.9 eV against a measured 8.9 (Afanas'ev and Stesmans, 2000)."], "quench_ps": 14.1, "partly_crystallised": false, "density_g_cm3": 4.461, "optical_permittivity_zz": 3.466, "gap_ev": {"r2scan": 4.227, "hse06": 5.192, "dielectric_dependent_pbe0": 6.27, "dielectric_dependent_pbe0_with_vibrations": 6.136}, "cations": {"Al": {"anions_around": 4.0, "median_bond_angstrom": 1.768}, "Y": {"anions_around": 6.0, "median_bond_angstrom": 2.278}}, "largest_force_left_ev_angstrom": 0.033, "structure_from_learned_potential": {"lattice_angstrom": [[11.43, 0.0, 0.0], [0.0, 11.43, 0.0], [0.0, 0.0, 11.43]], "sites_fractional": [["Al", 0.0056, 0.4506, 0.0014], ["O", 0.1229, 0.437, 0.8997], ["O", 0.3672, 0.9722, 0.1086], ["Y", 0.4403, 0.6729, 0.0608], ["Y", 0.9247, 0.1439, 0.1098], ["Y", 0.6635, 0.4695, 0.1028], ["Y", 0.5874, 0.1708, 0.0264], ["Y", 0.3868, 0.5351, 0.6081], ["O", 0.9396, 0.3153, 0.0201], ["O", 0.5094, 0.416, 0.512], ["O", 0.6816, 0.4294, 0.7418], ["Y", 0.7027, 0.9096, 0.0786], ["O", 0.6604, 0.1771, 0.5075], ["Y", 0.3947, 0.9851, 0.9164], ["O", 0.4495, 0.407, 0.769], ["Y", 0.2406, 0.0979, 0.6539], ["Y", 0.4582, 0.4484, 0.3292], ["O", 0.5975, 0.9835, 0.9326], ["Al", 0.368, 0.1719, 0.4365], ["Y", 0.1753, 0.6496, 0.2382], ["O", 0.4814, 0.094, 0.373], ["O", 0.2418, 0.0886, 0.4559], ["Y", 0.9122, 0.4074, 0.3205], ["O", 0.6261, 0.8987, 0.6979], ["Y", 0.637, 0.6941, 0.32], ["Al", 0.2062, 0.3969, 0.3997], ["O", 0.6202, 0.8639, 0.4216], ["O", 0.2729, 0.5118, 0.3214], ["Y", 0.7987, 0.5106, 0.616], ["Al", 0.8987, 0.6852, 0.4055], ["Al", 0.0841, 0.8904, 0.8369], ["O", 0.8671, 0.9645, 0.1511], ["Y", 0.9945, 0.9452, 0.5829], ["O", 0.0816, 0.3265, 0.3475], ["Al", 0.9432, 0.8947, 0.2622], ["Y", 0.8962, 0.6917, 0.8297], ["O", 0.4818, 0.6733, 0.683], ["Y", 0.0868, 0.3825, 0.7128], ["O", 0.7878, 0.7669, 0.9766], ["O", 0.7825, 0.1321, 0.9683], ["Y", 0.7546, 0.0095, 0.7999], ["O", 0.4175, 0.1821, 0.949], ["O", 0.0881, 0.0679, 0.1847], ["O", 0.8534, 0.2233, 0.2697], ["O", 0.5376, 0.5668, 0.196], ["Y", 0.1017, 0.6283, 0.569], ["Y", 0.5638, 0.2882, 0.6364], ["O", 0.7129, 0.1833, 0.739], ["O", 0.355, 0.508, 0.9856], ["O", 0.5879, 0.5837, 0.9383], ["O", 0.185, 0.445, 0.5479], ["O", 0.4151, 0.1741, 0.5856], ["Y", 0.5912, 0.7432, 0.815], ["O", 0.8158, 0.9957, 0.6032], ["O", 0.6181, 0.0572, 0.179], ["Y", 0.7394, 0.8171, 0.564], ["Y", 0.3203, 0.3369, 0.8992], ["O", 0.3234, 0.7928, 0.2892], ["O", 0.3825, 0.9867, 0.7234], ["O", 0.4789, 0.6343, 0.4179], ["O", 0.2696, 0.6889, 0.5197], ["O", 0.2537, 0.7171, 0.0782], ["O", 0.0572, 0.5458, 0.1135], ["O", 0.2324, 0.6166, 0.7291], ["O", 0.0147, 0.5886, 0.3807], ["O", 0.328, 0.3032, 0.3758], ["Y", 0.2069, 0.6151, 0.9188], ["O", 0.9718, 0.5562, 0.6911], ["Y", 0.8426, 0.1972, 0.5817], ["Al", 0.374, 0.748, 0.4264], ["O", 0.4133, 0.7858, 0.8908], ["Y", 0.6614, 0.1819, 0.318], ["O", 0.2181, 0.2535, 0.7583], ["Y", 0.3313, 0.8009, 0.6865], ["O", 0.8853, 0.5389, 0.9537], ["O", 0.7641, 0.6341, 0.463], ["O", 0.9809, 0.9673, 0.3893], ["Y", 0.1893, 0.9157, 0.1126], ["O", 0.1523, 0.9012, 0.6929], ["O", 0.6285, 0.3498, 0.953], ["Y", 0.4679, 0.9388, 0.2612], ["O", 0.7497, 0.6861, 0.7095], ["O", 0.5901, 0.3237, 0.2115], ["O", 0.1827, 0.9655, 0.9275], ["O", 0.0663, 0.7488, 0.8986], ["Y", 0.0824, 0.1315, 0.368], ["O", 0.8428, 0.7719, 0.2897], ["O", 0.9142, 0.3165, 0.7175], ["Al", 0.573, 0.4578, 0.8496], ["O", 0.5738, 0.8004, 0.1663], ["O", 0.0342, 0.1341, 0.5693], ["Y", 0.8032, 0.3041, 0.8672], ["O", 0.802, 0.5411, 0.212], ["O", 0.9476, 0.7622, 0.5318], ["O", 0.0477, 0.7978, 0.1971], ["Y", 0.5248, 0.0015, 0.5619], ["O", 0.4007, 0.8726, 0.5128], ["O", 0.9355, 0.9137, 0.7938], ["Y", 0.9045, 0.6724, 0.1117], ["O", 0.8344, 0.3733, 0.4857]]}, "structure_after_r2scan": {"lattice_angstrom": [[11.485, 0.19, -0.145], [0.19, 11.448, -0.096], [-0.145, -0.096, 11.389]], "sites_fractional": [["Al", 0.0081, 0.4477, 0.9987], ["O", 0.1231, 0.428, 0.8972], ["O", 0.3595, 0.969, 0.11], ["Y", 0.4403, 0.6745, 0.0567], ["Y", 0.9225, 0.1452, 0.1107], ["Y", 0.6603, 0.4653, 0.1055], ["Y", 0.589, 0.1732, 0.0267], ["Y", 0.3837, 0.533, 0.6124], ["O", 0.9355, 0.3206, 0.027], ["O", 0.506, 0.4174, 0.5127], ["O", 0.6796, 0.4326, 0.7428], ["Y", 0.6982, 0.9071, 0.0834], ["O", 0.6673, 0.1945, 0.503], ["Y", 0.3941, 0.9888, 0.9215], ["O", 0.4483, 0.4065, 0.7666], ["Y", 0.24, 0.0956, 0.6501], ["Y", 0.4564, 0.45, 0.3297], ["O", 0.6004, 0.9873, 0.9342], ["Al", 0.3714, 0.1732, 0.4383], ["Y", 0.1764, 0.6532, 0.2381], ["O", 0.485, 0.0896, 0.3789], ["O", 0.2457, 0.0937, 0.4526], ["Y", 0.9134, 0.4058, 0.3224], ["O", 0.6297, 0.8985, 0.7003], ["Y", 0.6328, 0.6913, 0.3216], ["Al", 0.2076, 0.396, 0.3968], ["O", 0.6142, 0.8605, 0.4254], ["O", 0.2702, 0.5105, 0.3207], ["Y", 0.7989, 0.5107, 0.6198], ["Al", 0.8981, 0.6842, 0.4038], ["Al", 0.0853, 0.8937, 0.8329], ["O", 0.8581, 0.9721, 0.1582], ["Y", 0.9932, 0.9454, 0.5796], ["O", 0.0851, 0.324, 0.3437], ["Al", 0.9401, 0.8928, 0.2609], ["Y", 0.9018, 0.6962, 0.8287], ["O", 0.483, 0.6681, 0.6903], ["Y", 0.0836, 0.3778, 0.706], ["O", 0.7885, 0.769, 0.9737], ["O", 0.7827, 0.1375, 0.9677], ["Y", 0.7556, 0.0122, 0.8015], ["O", 0.4177, 0.1829, 0.952], ["O", 0.0854, 0.0655, 0.1821], ["O", 0.8547, 0.222, 0.2742], ["O", 0.5354, 0.5648, 0.1968], ["Y", 0.1029, 0.6279, 0.571], ["Y", 0.564, 0.2883, 0.636], ["O", 0.7151, 0.1855, 0.7378], ["O", 0.3573, 0.508, 0.9804], ["O", 0.5887, 0.5847, 0.9405], ["O", 0.1854, 0.4444, 0.5461], ["O", 0.4185, 0.1715, 0.589], ["Y", 0.5974, 0.7436, 0.8184], ["O", 0.814, 0.9974, 0.5993], ["O", 0.6085, 0.0548, 0.1782], ["Y", 0.7423, 0.8175, 0.5653], ["Y", 0.3221, 0.3363, 0.8945], ["O", 0.3183, 0.7955, 0.2931], ["O", 0.3801, 0.9846, 0.7279], ["O", 0.4784, 0.6355, 0.4156], ["O", 0.2694, 0.6859, 0.5217], ["O", 0.2537, 0.7151, 0.0772], ["O", 0.0643, 0.5485, 0.1052], ["O", 0.2333, 0.6172, 0.7333], ["O", 0.0158, 0.5888, 0.376], ["O", 0.3329, 0.3038, 0.3748], ["Y", 0.1989, 0.6077, 0.9228], ["O", 0.9751, 0.5562, 0.6894], ["Y", 0.8435, 0.1995, 0.5831], ["Al", 0.37, 0.7473, 0.4305], ["O", 0.4228, 0.792, 0.8946], ["Y", 0.6633, 0.1767, 0.3171], ["O", 0.2212, 0.2528, 0.752], ["Y", 0.3309, 0.7978, 0.6952], ["O", 0.8932, 0.5428, 0.9459], ["O", 0.7676, 0.633, 0.4607], ["O", 0.9881, 0.964, 0.387], ["Y", 0.1849, 0.9117, 0.1066], ["O", 0.151, 0.8992, 0.6905], ["O", 0.6249, 0.3504, 0.9504], ["Y", 0.4635, 0.9377, 0.2619], ["O", 0.753, 0.687, 0.7088], ["O", 0.5931, 0.3196, 0.2088], ["O", 0.183, 0.9689, 0.9242], ["O", 0.0712, 0.7547, 0.8946], ["Y", 0.0819, 0.1298, 0.3666], ["O", 0.842, 0.7729, 0.2879], ["O", 0.9126, 0.3179, 0.7227], ["Al", 0.5695, 0.4608, 0.8484], ["O", 0.5713, 0.7985, 0.1664], ["O", 0.0358, 0.1334, 0.5688], ["Y", 0.8008, 0.3072, 0.8684], ["O", 0.8025, 0.5386, 0.2088], ["O", 0.9462, 0.7628, 0.5315], ["O", 0.0426, 0.7971, 0.1896], ["Y", 0.517, 0.9931, 0.5671], ["O", 0.3944, 0.8685, 0.5222], ["O", 0.936, 0.9201, 0.7925], ["Y", 0.9024, 0.6667, 0.1111], ["O", 0.8491, 0.3762, 0.4904]]}, "run_times": ["r²SCAN and HSE06 on the channel's crystal in our DFT code (8 atoms): 40 s on 16 vCPUs (AMD EPYC).", "melt, quench and vibrations of the glass with PET-MAD, 6 runs (100 atoms): 1,628 to 1,835 s each on 4 vCPUs (AMD EPYC, Intel Xeon).", "r²SCAN relaxation of the glass in our DFT code, 6 runs (100 atoms): 88 to 340 s each on 16 vCPUs (AMD EPYC, Intel Xeon).", "levels of the glass in our DFT code, once with HSE06 and twice with dielectric-dependent PBE0, 6 runs (100 atoms): 212 to 380 s each on 16 vCPUs (AMD EPYC, Intel Xeon).", "melt and quench of the insulator on the channel with PET-MAD, 10 runs (229 atoms): 735 to 2,636 s each on 16 vCPUs (AMD EPYC, Intel Xeon).", "r²SCAN relaxation of the stack in our DFT code, 10 runs (229 atoms): 164 to 574 s each on 16 vCPUs (AMD EPYC, Intel Xeon)."]}